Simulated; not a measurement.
{"formula": "Zn3GaAl", "space_group": "C2/m", "property": "relaxed structure and formation energy", "method": {"name": "r²SCAN", "program": "dft", "known_error": "On alloys and other crystals with few anions or none in our tests, it missed measured formation enthalpies by 0.05 eV per atom and volumes by 1.5% on average. Its competing phases and elements may have used any of our builds. Put on one zero, their energies agreed within 0.13 meV per atom in nine of ten, but about one magnetic run in fifty ended in another state."}, "notes": ["A learned potential took the relaxation's first steps, and DFT finished it. No distortion of lower symmetry was looked for, except any that an order of spins or orbitals brings, so the crystal may be unstable against one.", "The hull is built from a list of measured and predicted phases of these elements, in the same method. Most of those were relaxed by a learned potential and then loosely by DFT, which in a few left the potential's cell as it was.", "The states at the Fermi level are averaged over about 0.1 eV.", "A label such as Zn1 counts that element's sites, in the structure's order.", "The formation energy is relative to hcp Zn, α-Ga and fcc Al."], "structure": {"cell": {"a": 12.319, "b": 10.205, "c": 2.626, "beta": 89.33}, "sites": [["Zn", "4i", 0.1773, 0, 0.3011], ["Zn", "8j", 0.1677, 0.2936, 0.2601], ["Ga", "4g", 0, 0.1409, 0], ["Al", "4i", 0.4033, 0, 0.2445]], "relaxed_in": "r²SCAN", "before_relaxation": {"source": "a calculated one from the Alexandria database", "space_group": "C2/m", "cell": {"a": 12.956, "b": 9.948, "c": 2.666, "beta": 90.29}, "sites": [["Zn", "4i", 0.181, 0, 0.2988], ["Zn", "8j", 0.1679, 0.2896, 0.2619], ["Ga", "4g", 0, 0.1447, 0], ["Al", "4i", 0.4075, 0, 0.2415]]}}, "values": {"formation_energy_eV_per_atom": 0.113, "energy_above_hull_meV_per_atom": 113, "cohesive_energy_eV_per_atom": 2.06, "band_gap_eV": 0.0, "states_at_fermi_level_per_eV_per_atom": 0.27, "unenhanced_sommerfeld_coefficient_mJ_per_K2_per_mol_of_atoms": 0.65, "density_g_per_cm3": 5.89, "volume_Å3_per_atom": 16.5, "magnetic_order": "none", "dimensions_of_bonding": 3, "is_polar": false, "nearest_neighbours_Å": {"Zn–Zn": 2.56, "Zn–Al": 2.62, "Ga–Ga": 2.63}, "neighbours": {"Zn1": "8 Zn (2 at 2.63 and 6 at 3.00 to 3.19 Å), 4 Ga (2 at 2.74 and 2 at 3.18 Å) and 1 Al at 2.79 Å", "Zn2": "7 Zn (4 at 2.56 to 2.63 and 3 at 3.00 to 3.19 Å), 2 Al at 2.62 and 2.64 Å and 2 Ga at 2.68 and 3.22 Å", "Ga": "3 Ga (2 at 2.63 and 1 at 2.88 Å) and 8 Zn (4 at 2.68 to 2.74 and 4 at 3.18 to 3.22 Å)", "Al": "5 Zn (2 at 2.62, 2 at 2.64 and 1 at 2.79 Å) and 4 Al (2 at 2.63, 1 at 2.69 and 1 at 2.75 Å)"}, "shortest_distances_of_other_pairs_Å": {"Ga–Al": 3.9}, "lowest_mixture_of_other_formulas": [{"formula": "Zn", "share_of_atoms": 0.6}, {"formula": "Al", "share_of_atoms": 0.2}, {"formula": "Ga", "share_of_atoms": 0.2}], "energy_above_that_mixture_meV_per_atom": 113}, "notes_on_the_results": {"notes": ["Another structure of this formula, one from Alexandria in space group P6_3mc, lies 52 meV per atom below the crystal. That structure has a formation energy of 0.061 eV per atom and 15.3 Å³ per atom, and is listed with 10 atoms in its primitive cell. On its own mesh of k-points, that structure's gap is zero in r²SCAN.", "No lower state came from starting with parallel spins."]}, "run_times": {"relaxation_and_ground_state": ["The learned potential PET-MAD, first guess at the structure, which DFT may not use (10 atoms): 12 s on 4 vCPUs (AMD EPYC).", "r²SCAN single point, 2 runs (10 atoms): 11 s (210 k-points, light settings) and 14 s (64 k-points, spin-polarised) on 4 vCPUs (Intel Xeon).", "r²SCAN single point, 3 runs (10 atoms): from 7 s (210 k-points, spin-polarised, light settings) to 9 s (528 k-points) on 16 vCPUs, summing to 23 s.", "r²SCAN relaxation, 2 runs (10 atoms): 14 s (528 k-points, 5 steps) and 21 s (210 k-points, 9 steps) on 16 vCPUs (Intel Xeon).", "r²SCAN single point with band energies (10 atoms, 256 k-points, bands at 376 k-points): 10 s on 16 vCPUs (AMD EPYC).", "Together these used 21 vCPU-minutes."]}}